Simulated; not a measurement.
{"formula": "TiO2", "space_group": "I4_1/amd", "property": "point defect", "of": {"defect": "interstitial Cu"}, "method": {"name": "r²SCAN supercell at one k-point, searched from several starting structures in PBEsol, relaxed in VASP, given its energies by single points in our DFT code, corrected for its size, and set against HSE06's band edges, with VASP's changes of energy in a larger supercell of 144 atoms", "program": "VASP 6.6.1 for the supercells' structures, with our DFT code for their energies, our DFT code for the band edges and the permittivity, and pydefect 0.10.1 for the correction", "known_error": "Twenty-nine levels of Ti to Cu, nearly all in tetrahedral semiconductors, were 0.2 eV from measured ones on average, but both in gaps of over 3.5 eV were 0.8 too high; formation energies were 0.5 eV off for Schottky and Frenkel pairs, nearly all in halides, and a like calculation of neutral oxygen vacancies was 0.8 eV off; those tests had no larger supercell. All those tests but the oxygen vacancies' had VASP's energies for the supercells, and not our DFT code's. The cells weren't relaxed again in our DFT code, which would usually change the energies only slightly. A capture's relaxation and emission peak are more sensitive to that."}, "notes": ["Charges from +3 to −1 were calculated, in a supercell of 72 atoms whose images lie 9.6 Å apart. There, at one mean-value k-point, away from Γ, VASP relaxed 16 defect structures with PBEsol, and then, with r²SCAN, the best at each charge that the defect held. A relaxation stops, often at its first step in the second functional, once it is predicted to gain under 4 meV more in the first or 8 meV in the second, and that gain is counted. One that runs out of steps may have up to 50 meV left. The size correction (after Kumagai and Oba) uses a static permittivity of 27 to 57 by axis.", "Where Cu has a partly filled d or f shell, its levels are less sure, since r²SCAN misplaces such a shell.", "The remaining notes are on the crystal's structure and ground state.", "The gap in r²SCAN is typically 20 to 30% too narrow, by our tests."], "caution": "Some of these results are doubtful; see the notes after them.", "values": {"host_band_gap_eV": 3.64, "stable_charges": [3, 2, 1, 0], "further_charges_may_be_stable": true, "transition_levels": [{"charges": "+3/+2", "above_valence_band_eV": 1.62, "below_conduction_band_eV": 2.01}, {"charges": "+2/+1", "above_valence_band_eV": 2.81, "below_conduction_band_eV": 0.83}, {"charges": "+1/0", "above_valence_band_eV": null, "below_conduction_band_eV": null}], "formation_energy_with_fermi_level_at_valence_band_top_eV": {"+3": -5.97, "+2": -4.35, "+1": -1.54, "0": null}, "formation_energy_with_fermi_level_in_mid_gap_eV": -0.71, "growth_for_these_energies": {"favours_the_defect": "most", "chemical_potentials_from_elements_at_0_K_eV": {"Cu": 0.0}, "in_equilibrium_with": ["elemental Cu"]}, "unpaired_electrons": {"+3": 0, "+2": 1, "+1": 0}, "capture_of_a_carrier": {"charge_before": 3, "captures": "electron", "zero_phonon_line_eV": 2.01, "relaxation_energy_eV": 0.88, "mean_phonon_energy_meV": null, "huang_rhys_factor": null, "classical_barrier_to_nonradiative_capture_eV": null, "emission_peak_if_radiative_eV": 1.14, "emission_width_at_300_K_eV": 0.63}}, "structure": {"origin_choice": 2, "cell": {"a": 3.778, "c": 9.583}, "sites": [["Ti", "4a", 0, 0.75, 0.125], ["O", "8e", 0, 0.25, 0.0823]], "relaxed_in": "r²SCAN", "starting_structure": "a measured one from the Crystallography Open Database"}, "ground_state": {"method": "r²SCAN", "program": "our DFT code", "energy_above_hull_meV_per_atom": 0, "magnetic_order": "none"}, "notes_on_the_results": {"notes": ["Aligned by the mean electrostatic potential, HSE06's valence-band top lies 0.63 eV below r²SCAN's, and its conduction-band bottom 0.49 eV above r²SCAN's, whose gap is 2.51 eV with the supercell's settings. Unless it is said below, a deep level stays put while those edges move, so its depth changes by that edge's shift.", "The formation energies and levels are from single points in our DFT code with r²SCAN, at the same k-point, on the structures that VASP relaxed: the perfect cell's and the defect's at charges of +3, +2 and +1. The elements' energies are our DFT code's too, as the chemical potentials are. The structures, the spins, the orbitals that decide which states count, the band masses, the changes in the larger supercell and the relaxation that follows a capture are VASP's. So are r²SCAN's own gap and band edges above.", "With r²SCAN, VASP also relaxed the states that are stable or nearly so in a larger supercell, of 144 atoms whose images lie 12.2 Å apart, and corrected them likewise. That changed their energies by +0.03 eV at +3, +0.01 eV at +2 and 0.00 eV at +1. The results include those changes, while the structures, the relaxation that follows a capture and any other state's energy are the first cell's. Counting from the valence-band top, the first cell alone gave (+3/+2) at 1.64 eV; (+2/+1) at 2.82 eV; (+1/0) not settled.", "The level (+1/0) isn't settled: at a charge of 0, its electron might trap itself in so polar a crystal, and no distortion that would trap it was calculated. It isn't known whether the defect can turn negative.", "At a charge of +1, it has 4 O at 1.98 to 2.02 Å. At a charge of +2, with one unpaired electron and 60% of the atoms' spin on one Cu, it has 4 O at 1.91 Å. At a charge of +3, it has 4 O at 1.82 Å.", "At a charge of +3 the defect can capture an electron from the conduction-band bottom, which frees 2.01 eV. The atoms then move, and give 0.88 eV to phonons, so the emission peaks at 1.14 eV. Of that relaxation, 0.25 eV is the correction for the cell's size, mostly for the ions' polarisation beyond it. The motion and its forces are only those within the cell. By the forces that set off that motion, the phonons' mean energy is 73 meV, and so the Huang–Rhys factor is 12. That makes the band 0.59 eV wide at half its height in the cold, and 0.63 eV at 300 K. The two states' parabolas cross 0.37 eV up, which is the classical barrier to capture without light. Any error in HSE06's gap passes into these energies. The atoms' path between the two charges isn't known, so the phonons' energy, the Huang–Rhys factor and the barrier can't be trusted. This isn't the light of a transition within Cu's own d or f shells, which wasn't calculated. In our tests in GaN, this method's emission peaks were 0.15 to 0.9 eV too low.", "These further numbers aren't settled. With a calculated band mass of 0.63 free-electron masses, a hydrogen-like model would bind the electron at a charge of 0 by under 0.01 eV.", "These numbers aren't settled, and are only for information. With the Fermi level at the valence-band top, the formation energy came out at 2.09 eV or less at a charge of 0. A bound isn't a run's energy, but that of the next charge with a weakly bound carrier added.", "With the Fermi level less than 2.17 eV above the valence-band top its energy is below zero, so it would form until it had pushed the Fermi level back.", "No charge more positive than +3 was calculated, though it may reach one, so a level may be missing, and the formation energy too high. Each charge's spin was chosen at a k-point that splits degenerate levels, and in PBEsol unless another came close there, so a higher one may be the true one. Only its likeliest places were calculated, so a lower one may have been missed. Only the nearest neighbours are listed, so longer bonds may be left out. In such a compound of Ti, HSE06's gap may be too wide as well as too narrow, and the levels' depths err with it. The edges' error also passes into the formation energies of charged states, and of those with a shallow or localised carrier.", "The functionals r²SCAN, HSE06 and DD-RSH-CAM agree that this defect can turn positive (a donor level), and that it is stable at a charge of +3, +2, +1 and 0. A level counts here however deep it is, and needn't dope the crystal. Further charges may be stable in each. Of the levels that can be compared, (+3/+2) differs most: r²SCAN, HSE06 and DD-RSH-CAM put it 45%, 32% and 19% of the way up their gaps, and differ by 26% of the gap. Levels that aren't settled in r²SCAN, HSE06 or DD-RSH-CAM are left out of this comparison, and the functionals may differ more on those. These results aren't independent: each hybrid starts from r²SCAN's structures and spins and tries no other charge, and r²SCAN takes HSE06's band edges. The programs differ too, since r²SCAN's energies are our DFT code's and a hybrid's are VASP's, which can account for part of any disagreement. In r²SCAN, the two programs put this defect's levels up to 0.13 eV apart, or 3.5% of the gap."]}, "run_times": {"this_property": ["Our DFT code, r²SCAN single point, 5 runs: from 3 s (6 atoms, 147 k-points) to 1.8 min (73 atoms, 1 k-point, spin-polarised, charged cell) on 4 vCPUs, summing to 3.8 min.", "Our DFT code, HSE06 single point with band energies (6 atoms, 147 k-points, bands at 5 k-points): 23 s on 16 vCPUs (AMD EPYC).", "Our DFT code, r²SCAN single point with band energies (6 atoms, 243 k-points, bands at 4 k-points): 7 s on 4 vCPUs (AMD EPYC).", "Our DFT code, r²SCAN DFPT Γ-point phonons, permittivity and Born charges with their ground state (6 atoms, 200 k-points, further k-points of its own for the field's response): 23 s on 4 vCPUs (Intel Xeon).", "pydefect, finite-size charge corrections, 23 runs: 2 to 3 s each on 4 vCPUs, summing to 52 s.", "Its runs, timed or not, include those on the perfect crystal, and any on an element, but not those behind its hull of competing phases."]}}